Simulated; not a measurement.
{"formula": "ZrNiGe2", "space_group": "P4/nmm", "property": "orbital make-up of the electronic states", "method": {"name": "r²SCAN, with Löwdin's projections of the states", "program": "our DFT code", "known_error": "In our tests on 61 crystals, our DFT code and VASP agreed within 0.05 eV on a centre and 1 point on a share nine times in ten, but another choice of orbitals often changes a share by 10 to 60% of itself, and typically moves a centre by 0.1 eV, or by 0.3 for an early metal's d and 0.7 for a metal's p."}, "notes": ["Our DFT code projects the states on free atoms' orbitals, made orthogonal by Löwdin's method, and our own script averages over energy, so counts and shares are approximate.", "A shell's centre is the mean energy of the middle 80% of its filled states, over all its element's atoms, and its marks are the means around their 10% and 90% points. Its count includes its share of the bonds, so a formally empty shell has one too.", "Energies are from the Fermi level, and states are counted down to −12 eV, or −17 for Zr 4d, Ge 4s and Ge 4p. A shell may have gaps between its marks, so its centre is a mean and needn't be a level. Weight in a distant band can pull a mark far out, and the centre too.", "Densities of states are of both spins, and are converged to about 5%, except beside narrow peaks and in dips. Those at the Fermi level are averaged over about 0.1 eV, so beside a steep edge they take in its tail.", "The rest of the states lies in shells that aren't named, such as most elements' outer s, or in no orbital, as between the atoms. Most metals' empty p shells aren't projected on, so their neighbours' counts and shares take in part of that weight.", "The remaining notes are on the crystal's structure and ground state.", "r²SCAN can give a metal moments that are too large, or that the real one lacks, and can choose the wrong order."], "caution": "The crystal's structure or ground state is in some doubt; see the notes after the results.", "values": {"filled_shells": {"Zr 4d": {"electrons_per_atom": 3.2, "centre_eV": -2.4, "lower_mark_eV": -7.1, "upper_mark_eV": -0.4}, "Ni 3d": {"electrons_per_atom": 8.8, "centre_eV": -2.4, "lower_mark_eV": -4.0, "upper_mark_eV": -1.1}, "Ge 4s": {"electrons_per_atom": 1.4, "centre_eV": -8.88, "lower_mark_eV": -11.1, "upper_mark_eV": -4.0}, "Ge 4p": {"electrons_per_atom": 2.9, "centre_eV": -3.28, "lower_mark_eV": -7.0, "upper_mark_eV": -1.0}}, "states_at_the_fermi_level_per_eV_per_atom": 0.54, "mean_states_per_eV_per_atom_in_ranges_from_the_fermi_level": {"−1.5 to 0 eV": 0.66, "−0.3 to 0 eV": 0.48, "0 to 0.3 eV": 0.53, "0 to 1.5 eV": 0.35}, "shares_at_the_fermi_level_percent": {"Zr 4d": 40, "Ni 3d": 30, "Ge 4p": 24, "Ge 4s": 2, "the rest": 4}, "states_at_the_fermi_level_per_eV_per_atom_of_its_element": {"Zr 4d": 0.86, "Ni 3d": 0.64, "Ge 4s": 0.021, "Ge 4p": 0.26}}, "structure": {"origin_choice": 2, "cell": {"a": 3.774, "c": 9.081}, "sites": [["Zr", "2c", 0.25, 0.25, 0.2587], ["Ni", "2a", 0.75, 0.25, 0], ["Ge", "2b", 0.75, 0.25, 0.5], ["Ge", "2c", 0.25, 0.25, 0.8405]], "relaxed_in": "r²SCAN", "starting_structure": "a calculated one from the Alexandria database"}, "ground_state": {"method": "r²SCAN", "program": "our DFT code", "energy_above_hull_meV_per_atom": 49, "magnetic_order": "ferromagnetic", "kind_of_order_is_decided_in_this_method": false}, "notes_on_the_results": {"notes": ["Within 1.5 eV of the Fermi level the density of states, per eV and atom and averaged over about 0.1 eV, is highest (1.28) at the lower end of that range. Within 1.5 eV of the Fermi level it is lowest (0.16) at +1.30 eV.", "The remaining notes are on the crystal's structure and ground state.", "The magnetic order is undecided, since the lowest states are too close to rank with confidence."]}, "run_times": {"this_property": ["Our DFT code, r²SCAN single point with density of states (8 atoms, 400 k-points, 2,312-point k-mesh for the density of states, spin-polarised): 38 s on 16 vCPUs (AMD EPYC)."]}}